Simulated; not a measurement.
{"formula": "CaBeNbN3", "space_group": "P2_1/m", "property": "Bader charges", "method": {"name": "r²SCAN, with Bader's analysis of the density", "program": "our DFT code", "known_error": "In our tests on over 100 crystals, our DFT code's and VASP's mean charges of an element differed by 0.01 e in the median, and by about 0.3 e at most, in perchlorates, where our DFT code's match a calculation with all the electrons."}, "notes": ["Sites are numbered by element in the order of the structure's list, and are given only where an element's atoms differ by 0.05 e or more.", "A Bader charge is not an oxidation state: in a salt it's usually smaller, and in an alloy it also counts how the atoms share the space.", "Our own script averages the atoms' charges, and gives any maximum of the density on a bond between two like atoms of a non-metal or metalloid to those atoms.", "The remaining notes are on the crystal's structure and ground state.", "The gap in r²SCAN is typically 20 to 30% too narrow, by our tests."], "structure": {"cell": {"a": 6.725, "b": 3.108, "c": 6.826, "beta": 104.74}, "sites": [["Ca", "2e", 0.1897, 0.25, 0.2222], ["Be", "2e", 0.0789, 0.25, 0.5985], ["Nb", "2e", 0.6662, 0.25, 0.1716], ["N", "2e", 0.1309, 0.25, 0.8542], ["N", "2e", 0.5486, 0.25, 0.8403], ["N", "2e", 0.8259, 0.25, 0.4706]], "relaxed_in": "r²SCAN", "starting_structure": "a calculated one from the Alexandria database"}, "values": {"mean_charges_e": {"Ca": 1.52, "Be": 1.7, "Nb": 2.45, "N": -1.89}, "charges_of_unlike_sites_e": {"N1": -1.87, "N2": -1.67, "N3": -2.14}, "mean_basin_volumes_Å3": {"Ca": 11.9, "Be": 1.4, "Nb": 9.8, "N": 15.3}}, "ground_state": {"method": "r²SCAN", "program": "our DFT code", "energy_above_hull_meV_per_atom": 34, "magnetic_order": "none"}, "run_times": {"this_property": ["Our DFT code, r²SCAN single point with Bader charges (12 atoms, 294 k-points): 24 s on 4 vCPUs (Intel Xeon)."]}}